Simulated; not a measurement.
{"material": "amorphous Si₀.₉La₀.₁O₁.₆₇N₀.₁₉ on 4H-SiC", "family": "amorphous insulators on GaN and silicon carbide", "design": {"channel": "4H-SiC", "host": "Si", "guest": "La", "share": 0.1, "nitrogen": 0.1}, "what": "band alignment of amorphous Si₀.₉La₀.₁O₁.₆₇N₀.₁₉ on 4H-SiC(0001)", "method": "The line-up is the mean of 10 stacks in r²SCAN, and the insulator's edges are the median of 6 vibrating cells in dielectric-dependent PBE0. All were quenched with the learned potential PET-MAD. The channel's edges are HSE06's, with spin–orbit coupling. The code is our DFT code, but for the channel's lattice and spin–orbit shift and the permittivity, which are VASP's. The interfaces are abrupt, with no interlayer. A stack has a gap if r²SCAN gives it over 0.3 eV at its one k-point. The others are averaged in, and the barriers are unsound if they are the majority. The optical permittivity is from r²SCAN in VASP.", "check_against_measurements": {"summary": "Barriers for holes were compared with 18 photoemission values from three groups, mostly of simple oxides on GaN. A change of insulator within one group's values was 0.63 eV off, against 1.03 eV for predicting no change, but among the metal oxides alone it was hardly better than predicting no change. Barriers for electrons failed the same check (1.6 eV off, no better than no change), and oxynitrides, the interface's own dipole and the other properties are unchecked.", "properties": {"barrier for holes": {"bar": "missed, with an error in a change of 0.63 eV, where 0.5 was allowed and predicting no change gives 1.03", "least_change_taken_as_resolved": "0.65 eV"}}, "failed": {"barrier for electrons": "an error in a change of 1.63 eV, against a bar of 0.50 and 1.60 for predicting no change"}}, "known_limit": "Against 12 measured cases on GaN and SiC, ten of this method's conduction edges were within about 0.8 eV, as often high as low. MgO's was about 3 eV too low, and that of an oxide of Al and Ti 1.5 eV too high. So a change in the barrier for electrons between insulators was no better than predicting none.", "caveats": ["By our own rule, a cell is partly crystallised if its cations' strongest Bragg peak is over half a perfect crystal's. Glassy ones have 0.15 to 0.4 of it, and some lie between.", "The hybrid's gaps of these glasses can miss those of real films by about 2 eV either way. Silica's is 9.9 eV against a measured 8.9 (Afanas'ev and Stesmans, 2000), and MgO's barriers on GaN are 2.3 eV for holes and 0.1 for electrons, against a measured 1.2 and 2.8 (Supardan and colleagues, 2019)."], "against_photoemission": "This very pair wasn't compared. In the check's SiO₂ on 4H-SiC, the insulator's conduction edge over the channel's valence edge is 0.13 eV above one group's measured value, and the barrier for holes is 0.88 eV above one group's measured value. Nitrogen moves the valence edge, and this design may miss by another amount.", "percent_of_stacks_with_a_gap": 90.0, "channel_gap_ev": 3.137, "values": {"electron_barrier_ev": 2.353, "hole_barrier_ev": 2.016, "insulator_gap_ev": 7.506, "density_g_cm3": 2.701, "optical_permittivity": 2.438}, "standard_errors_of_sampling": {"electron_barrier_ev": 0.165, "hole_barrier_ev": 0.204, "insulator_gap_ev": 0.127, "density_g_cm3": 0.035, "optical_permittivity": 0.025}, "partly_crystallised_but_counted_with_the_rest": {"stacks": "0 of 10", "cells_of_the_glass": "0 of 6"}, "definitions": "The barrier for holes is the channel's valence edge less the insulator's, and that for electrons is the insulator's conduction edge less the channel's. By our own rule, the glass's valence edge passes over one filled level for every 20 anions, which in oxides usually puts it 0.2 to 0.7 eV under the highest, and with nitrogen can put it further. Its conduction edge passes over up to as many empty levels that are spread over fewer than ten atoms.", "run_times": ["r²SCAN and HSE06 on the channel's crystal in our DFT code (8 atoms): 8 s on 16 vCPUs (Intel Xeon).", "melt, quench and vibrations of the glass with PET-MAD, 6 runs (114 atoms): 1,972 to 2,677 s each on 4 vCPUs (AMD EPYC).", "r²SCAN relaxation of the glass in our DFT code, 6 runs (114 atoms): 191 to 504 s each on 16 vCPUs (Intel Xeon).", "levels of the glass in our DFT code, once with HSE06 and twice with dielectric-dependent PBE0, 6 runs (114 atoms): 348 to 663 s each on 16 vCPUs (Intel Xeon).", "melt and quench of the insulator on the channel with PET-MAD, 10 runs (288 atoms): 1,220 to 2,070 s each on 16 vCPUs (AMD EPYC).", "r²SCAN relaxation of the stack in our DFT code, 10 runs (384 atoms): 210 to 698 s each on 16 vCPUs (Intel Xeon)."]}